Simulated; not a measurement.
{"formula": "Ca2Pt4GaSn3", "space_group": "P-4m2", "property": "relaxed structure and formation energy", "method": {"name": "r²SCAN", "program": "our DFT code", "known_error": "On alloys and other crystals with few anions or none in our tests, it missed measured formation enthalpies by 0.05 eV per atom and volumes by 1.5% on average. Its competing phases and elements may have used any of our builds. Put on one zero, their energies agreed within 0.13 meV per atom in nine of ten, but about one magnetic run in fifty ended in another state."}, "notes": ["A learned potential took the relaxation's first steps, and DFT finished it. No distortion of lower symmetry was looked for, except any that an order of spins or orbitals brings, so the crystal may be unstable against one.", "The values with spin–orbit coupling rest on a further run, with no atom moved. All the others leave it out. In our tests on six compounds, our DFT code and VASP differed by 0.01 eV per atom on average in the coupling's effect on the formation energy.", "The hull is built from a list of measured and predicted phases of these elements, in the same method. Most of those were relaxed by a learned potential and then loosely by DFT, which in a few left the potential's cell as it was.", "In our tests the cohesive energies of 22 transition metals missed by 0.4 eV per atom on average, and a compound carries its elements' errors in proportion.", "The states at the Fermi level are averaged over about 0.1 eV.", "A label such as Pt1 counts that element's sites, in the structure's order.", "The formation energy is relative to fcc Ca, fcc Pt, α-Ga and grey Sn.", "Our list of phases has no other structure of this formula, so none was compared.", "r²SCAN puts grey tin, the reference for Sn, about 0.1 eV per atom too far below white tin, the metal (against the real difference in Mehl et al., arXiv:2010.07168). So a metal's formation energy can be about 0.1 eV too high for each Sn atom, as our fit to measured intermetallics also finds, with a wide scatter. That changes its energy above the hull only where elemental Sn is a competing phase."], "values": {"formation_energy_eV_per_atom": -0.811, "energy_above_hull_meV_per_atom": 60, "cohesive_energy_eV_per_atom": 4.76, "band_gap_eV": 0.0, "states_at_fermi_level_per_eV_per_atom": 0.46, "unenhanced_sommerfeld_coefficient_mJ_per_K2_per_mol_of_atoms": 1.09, "density_g_per_cm3": 9.97, "volume_Å3_per_atom": 21.43, "magnetic_order": "none", "formation_energy_with_spin_orbit_eV_per_atom": -0.784, "band_gap_with_spin_orbit_eV": 0.0, "states_at_fermi_level_with_spin_orbit_per_eV_per_atom": 0.48, "dimensions_of_bonding": 3, "is_polar": false, "nearest_neighbours_Å": {"Pt–Sn": 2.6, "Pt–Ga": 2.62, "Ca–Pt": 3.38}, "neighbours": {"Ca": "8 Pt (4 at 3.38 and 4 at 3.55 Å), 6 Sn (4 at 3.39 and 2 at 3.49 Å) and 2 Ga at 3.49 Å", "Pt1 and Pt2": "4 Sn at 2.65 Å, 4 Pt at 3.13 Å and 4 Ca at 3.55 Å", "Pt3": "3 Sn (1 at 2.60 and 2 at 2.62 Å), 2 Ga at 2.62 Å and 4 Ca at 3.38 Å", "Ga": "4 Pt at 2.62 Å, 4 Sn at 3.13 Å and 4 Ca at 3.49 Å [distorted cuboctahedron]", "Sn1": "4 Pt at 2.62 Å, 4 Ga at 3.13 Å and 4 Ca at 3.49 Å [distorted cuboctahedron]", "Sn2": "5 Pt (1 at 2.60 and 4 at 2.65 Å) and 4 Ca at 3.39 Å"}, "lowest_mixture_of_other_formulas": [{"formula": "CaPtSn", "space_group": "Pnma", "share_of_atoms": 0.45, "formation_energy_eV_per_atom": -1.0, "structure_is_from": "the Materials Project"}, {"formula": "PtSn", "space_group": "P6_3/mmc", "share_of_atoms": 0.3, "formation_energy_eV_per_atom": -0.607, "structure_is_from": "the Materials Project"}, {"formula": "CaPt2Ga2", "space_group": "P4/nmm", "share_of_atoms": 0.25, "formation_energy_eV_per_atom": -0.955, "structure_is_from": "OQMD"}], "energy_above_that_mixture_meV_per_atom": 60}, "structure": {"cell": {"a": 4.426, "c": 10.936}, "sites": [["Ca", "2g", 0, 0.5, 0.2537], ["Pt", "1a", 0, 0, 0], ["Pt", "1b", 0.5, 0.5, 0], ["Pt", "2g", 0, 0.5, 0.6284], ["Ga", "1c", 0.5, 0.5, 0.5], ["Sn", "1d", 0, 0, 0.5], ["Sn", "2g", 0, 0.5, 0.8665]], "relaxed_in": "r²SCAN", "before_relaxation": {"source": "a calculated one from the Alexandria database", "space_group": "P-4m2", "cell": {"a": 4.432, "c": 11.16}, "sites": [["Ca", "2g", 0, 0.5, 0.2536], ["Pt", "1a", 0, 0, 0], ["Pt", "1b", 0.5, 0.5, 0], ["Pt", "2g", 0, 0.5, 0.6298], ["Ga", "1c", 0.5, 0.5, 0.5], ["Sn", "1d", 0, 0, 0.5], ["Sn", "2g", 0, 0.5, 0.865]]}}, "notes_on_the_results": {"notes": ["No lower state came from starting with parallel or opposed spins."]}, "run_times": {"relaxation_and_ground_state": ["The learned potential PET-MAD, first guess at the structure, which DFT may not use (10 atoms): 12 s on 4 vCPUs (AMD EPYC).", "Our DFT code, r²SCAN single point, 8 runs: from 11 s (10 atoms, 144 k-points, light settings) to 51 s (20 atoms, 72 k-points, spin-polarised, light settings) on 4 vCPUs (AMD EPYC), summing to 3.0 min.", "Our DFT code, r²SCAN single point, 2 runs (20 atoms, 72 k-points, spin-polarised, light settings): 17 to 29 s each on 16 vCPUs (AMD EPYC).", "Our DFT code, r²SCAN relaxation (10 atoms, 192 k-points, 7 steps): 19 s on 16 vCPUs (AMD EPYC).", "Our DFT code, r²SCAN single point with band energies (10 atoms, 200 k-points, bands at 121 k-points): 15 s on 16 vCPUs (AMD EPYC).", "Our DFT code, r²SCAN single point with density of states (10 atoms, 147 k-points, 1,176-point k-mesh for the density of states): 11 s on 16 vCPUs (AMD EPYC).", "Our DFT code, r²SCAN+SOC single point with density of states (10 atoms, 147 k-points, 1,176-point k-mesh for the density of states): 57 s on 16 vCPUs (AMD EPYC).", "Together these used 52 vCPU-minutes."]}}